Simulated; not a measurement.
{"formula": "PtSnS", "space_group": "Pca2_1", "property": "core-level shift in X-ray photoemission", "of": {"line": "S 2p", "reference": "2H-TaS₂, in space group 194"}, "method": {"name": "r²SCAN without spin–orbit coupling, with a core electron taken out of one atom in a supercell of 24 atoms, and the valence electrons relaxed (ΔSCF). Our own script subtracts the reference crystal's result", "program": "VASP 6.6.1, with our DFT code and pydefect 0.10.1 for a charged supercell's images", "known_error": "In our tests on 31 lines of mostly covalent crystals with a gap and no oxygen or halogen, it missed the measured shifts by 0.3 eV on average, usually too high, and by about 0.9 in diamond, AlN and ZnS, while in ionic oxides most shifts were about 1 eV too high."}, "notes": ["The hole leaves the supercell charged. The screening part includes a correction of +0.16 eV for its periodic images, with the electrons' permittivity of 16.6 to 17.3 that our DFT code gives in r²SCAN.", "Counted from the valence band's top, as the known error's measurements of such crystals are too, a shift tells as much of that top as of the atom's charge. Counted from the Fermi level, as most spectra are, the line would lie higher by up to that top's real distance from the conduction band. The top is r²SCAN's, whose error differs between kinds of state, so a small shift between two crystals with unlike tops may be the functional's.", "A positive shift is a higher binding energy than the reference's. The initial-state part is from the level's depth in the ground state, and the screening part is positive where the hole is screened less well than in the reference. Satellites, vibrations and surfaces are left out.", "The level's depth is from the crystal's own cell, and the screening part from two runs of the supercell with the same settings, with the hole and without. There the hole's atom is a species of its own, and the others may have softer PAW files.", "The reference was calculated at its measured structure."], "structure": {"cell": {"a": 6.165, "b": 6.174, "c": 6.144}, "sites": [["Pt", "4a", 0.0072, 0.2359, 0], ["Sn", "4a", 0.1163, 0.6334, 0.1131], ["S", "4a", 0.1196, 0.1277, 0.3787]], "relaxed_in": "r²SCAN", "starting_structure": "a calculated one from the Open Quantum Materials Database"}, "values": {"binding_energy_from_the_valence_band_top_eV": 161.58, "binding_energy_shift_eV": 0.77, "initial_state_part_eV": 0.81, "screening_part_eV": -0.04, "counted_from": "the valence band's top", "reference_counted_from": "the Fermi level"}, "ground_state": {"method": "r²SCAN", "program": "our DFT code", "energy_above_hull_meV_per_atom": 0, "magnetic_order": "none"}, "notes_on_the_results": {"notes": ["The remaining notes are on the crystal's structure and ground state.", "At its size, the gap in r²SCAN is typically 20 to 40% too narrow, by our tests, and can be under half the real one."]}, "run_times": {"this_property": ["Our DFT code, r²SCAN DFPT permittivity and Born charges with their ground state (12 atoms, 128 k-points, further k-points of its own for the field's response): 53 s on 16 vCPUs (AMD EPYC).", "pydefect, image-charge correction: 2 s on 4 vCPUs (AMD EPYC).", "Its runs, timed or not, include those on its reference."]}}